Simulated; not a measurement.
{"formula": "PtSc6O12", "space_group": "R-3", "property": "magnetic ground state among collinear orders", "method": {"name": "r²SCAN", "program": "dft", "known_error": "On oxides and halides that come out as metals without a U in our tests, it told rightly whether a magnet has a net moment or is an antiferromagnet in 25 of 44, and gave moments to 32 of 38 that have no magnetic order. Its competing phases and elements may have used one too. Put on one zero, their energies agreed within 0.13 meV per atom in nine of ten, but about one magnetic run in fifty ended in another state."}, "notes": ["The moments are spins alone, and a site's is that within a sphere whose radius is about 0.4 of its atom's shortest bond.", "A label such as O1 counts that element's sites, in the structure's order.", "The values with spin–orbit coupling rest on a further run, with no atom moved and the spins started along c. All the others leave it out.", "The ground state's two gaps alone don't show whether spin–orbit coupling has inverted the bands.", "Without a U, r²SCAN can turn an insulating oxide or halide with moments into a metal.", "r²SCAN can give a metal moments that are too large, or that the real one lacks, and can choose the wrong order."], "caution": "Some of these results are doubtful; see the notes after them.", "structure": {"cell": {"a": 9.249, "c": 8.728}, "sites": [["Pt", "3a", 0, 0, 0], ["Sc", "18f", 0.0341, 0.2491, 0.6408], ["O", "18f", 0.0268, 0.1909, 0.8818], ["O", "18f", 0.0256, 0.2174, 0.3954]], "relaxed_in": "r²SCAN", "starting_structure": "a calculated one from the Alexandria database"}, "values": {"magnetic_order": "ferromagnetic", "kind_of_order_is_decided_in_this_method": true, "net_moment_μB_per_formula_unit": 2.0, "magnetisation_T": 0.11, "site_moments_μB": {"Pt": 0.58, "O1": 0.16, "O2": 0.03}, "spin_polarisation_at_fermi_level_percent": -100, "whole_band_gap_of_the_insulating_spin_eV": 3.42, "with_spin_orbit": {"sizes_of_spin_moments_μB": {"Pt": 0.0, "O": 0.0}, "net_spin_moment_μB_per_formula_unit": 0.0}, "without_it_on_the_same_k_points": {"sizes_of_spin_moments_μB": {"Pt": 0.58, "O": {"from": 0.03, "to": 0.16}}, "net_spin_moment_μB_per_formula_unit": 2.0}, "list_of_orders": [{"order": "parallel spins", "energy_meV_per_magnetic_atom": 0}, {"order": "spins opposed in 1/3 of the Pt–Pt pairs at 6.08 Å", "energy_meV_per_magnetic_atom": 6.3}, {"order": "spins opposed in 2/3 of the Pt–Pt pairs at 6.08 Å", "energy_meV_per_magnetic_atom": 9.9}, {"order": "spins opposed in 5/6 of the Pt–Pt pairs at 6.08 Å", "energy_meV_per_magnetic_atom": 11.6}, {"order": "spins opposed in all of the Pt–Pt pairs at 6.08 Å", "energy_meV_per_magnetic_atom": 12.7}]}, "ground_state": {"method": "r²SCAN", "program": "dft", "energy_above_hull_meV_per_atom": 73}, "notes_on_the_results": {"notes": ["By their coarse meshes of k-points, the list's energies can be several meV off.", "The polarisation is averaged over about 0.1 eV, and is negative since it favours the minority spin.", "This is the lowest state found from eight collinear starts. The list's distances and energies, per Pt, are from rougher runs with fewer k-points, on the structure relaxed from parallel spins. With the full k-points, and relaxed only where that promised a gain, the best other state lies 6.6 meV per Pt higher. The list leaves out the state without moments, which lies at +232.", "It is a half-metal, with its gap in the majority spin.", "The moments vanish in a run with spin–orbit coupling, so the magnetic order that is given may exist only without it."]}}